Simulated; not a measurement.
{"formula": "Pb2ZrTiO6", "space_group": "R3m", "property": "a dopant's or impurity's charge states, levels and formation energy", "of": {"defect": "Au on Pb's site", "site": ["Pb", "3a", 0, 0, 0]}, "series": ["Guests on Pb's site in Pb2ZrTiO6 (R3m)", "Au on Pb's site in different crystals"], "results": {"r²SCAN": {"method": {"name": "r²SCAN supercell at one k-point, searched from several starting structures in PBEsol, corrected for its size, and set against HSE06's band edges", "program": "VASP 6.6.1 for the supercells and the alignment of the band edges, and our DFT code for the host's permittivities, gap in HSE06 and competing phases, with our own scripts for the search, the relaxations and the size correction", "known_error": "As it's run here, against 33 measured levels of 4d and 5d metals on a site (21 in Si or Ge), this method was 0.18 eV off on average, or 14% of the gap (35% at worst), and mostly too high, where guessing mid-gap is 26% off. Any that it didn't find in the gap (5) count as at its edge. That passed our mark. As it's run here, 23 levels of single acceptors were 0.20 eV from measured ones on average, or 48% of their mean depth, and mostly too deep. It gave no value for 1 more, which may be the harder ones. The tests of the method as it's run here weren't blind: the calculation, and our rules for which values count, were refined after results on those cases had been seen, though nothing was fitted to them. With earlier builds and no larger supercell, a blind test missed our pass mark on 15 acceptors, whose depths were 0.20 eV from measured ones on average (75% of the mean depth), and mostly too large. Formation energies were checked only for 8 interstitial 3d metals in Si, and were 0.43 eV (16%) from measured ones on average, and mostly too low.", "formation_energies": "They are VASP's, and aren't shifted to our DFT code's, since no repeat in that code gave one. Only one of the host's elements is set by our DFT code's formation energy of the host. VASP's PAW files here are lighter, and on 247 binary compounds such files' formation energies differed from our DFT code's by 2% on average, but by up to 0.6 eV an ion in oxides."}, "values": {"stable_charges": null, "transition_levels": null, "formation_energy_with_fermi_level_at_valence_band_top_eV": null, "formation_energy_with_fermi_level_in_mid_gap_eV": null}}, "HSE06": {"method": {"name": "HSE06 supercell at one k-point, with the atoms relaxed from where r²SCAN left them after a search in PBEsol, and also from where the other hybrid did, and corrected for its size", "program": "Our DFT code, after the semilocal runs in VASP 6.6.1, with our own scripts for the search, the relaxations and the size correction", "known_error": "As it's run here, against 33 measured levels of 4d and 5d metals on a site (21 in Si or Ge), this method was 0.12 eV off on average, or 10% of the gap (32% at worst), and mostly too high, where guessing mid-gap is 26% off. Any that it didn't find in the gap (6) count as at its edge. That passed our mark. As it's run here, 22 levels of single acceptors were 0.12 eV from measured ones on average, or 29% of their mean depth. It gave no value for 2 more, which may be the harder ones. The tests of the method as it's run here weren't blind: the calculation, and our rules for which values count, were refined after results on those cases had been seen, though nothing was fitted to them."}, "values": {"stable_charges": null, "transition_levels": null}}, "DD-RSH-CAM": {"method": {"name": "DD-RSH-CAM supercell at one k-point, with the atoms relaxed from where r²SCAN left them after a search in PBEsol, and also from where the other hybrid did, and corrected for its size", "program": "Our DFT code, after the semilocal runs in VASP 6.6.1, with our own scripts for the search, the relaxations and the size correction", "known_error": "As it's run here, against 31 measured levels of 4d and 5d metals on a site (21 in Si or Ge), this method was 0.17 eV off on average, or 13% of the gap (32% at worst), and mostly too high, where guessing mid-gap is 25% off. Any that it didn't find in the gap (6) count as at its edge. That passed our mark. It gave no value for 2 more. As it's run here, 20 levels of single acceptors were 0.53 eV from measured ones on average, or 122% of their mean depth, and mostly too deep. We count that as a miss. It gave no value for 4 more, which may be the harder ones. The tests of the method as it's run here weren't blind: the calculation, and our rules for which values count, were refined after results on those cases had been seen, though nothing was fitted to them."}, "values": {"stable_charges": null, "transition_levels": null}}}, "agreement": "No functional gave this defect settled charges or levels, so there are none to compare.", "explaining_quantities": {"about": "These are for the first supercell, and the charges that came out stable, except those whose energy is only an estimate. Each functional relaxes from the last one's structure, and stops once it's predicted to gain under 8 meV more (16 in r²SCAN, after its first step), so distances may be a few hundredths of an Å off its own minimum, or still the last one's. One k-point can split bonds that should be equal, by as much as 6% for a soft centre in a narrow gap, and so a splitting of that size doesn't show a real distortion. A guest's move off its site may be false too. Orbitals are Kohn–Sham ones at the supercell's one k-point, which misses the band edges, and count from that functional's own valence-band top with no correction for the cell's charge, so they aren't transition levels. The nearest atoms needn't all be bonded.", "host_band_edges_on_r²SCAN's_structure_with_the_mean_potentials_aligned": {"r²SCAN": {"valence_band_top_eV": 0.0, "conduction_band_bottom_eV": 2.99}, "HSE06": {"valence_band_top_eV": -0.43, "conduction_band_bottom_eV": 3.45}}, "r²SCAN": {"moments_and_shares": "within VASP's atomic spheres", "nearest_atoms_of_the_replaced_atom_Å": {"O": [2.47, 2.47, 2.47, 2.91, 2.91, 2.91, 2.92, 2.92, 2.93]}, "by_charge": {"+3": {"is_settled": false, "nearest_atoms_Å": {"O": [2.0, 2.0, 2.02, 2.02], "Zr": [3.0, 3.0], "Ti": [3.04, 3.08], "Pb": [3.04]}, "guest_off_its_site_Å": 1.61, "largest_move_of_a_host_atom_Å": 0.56, "the_cell's_moment_μB": 0, "highest_filled_orbital": {"eV": -0.27, "percent_on_the_guest": 1}, "lowest_empty_orbital": {"eV": 0.44, "percent_on_the_guest": 7}}, "+1": {"is_settled": false, "nearest_atoms_Å": {"O": [2.0, 2.01, 2.02, 2.02], "Pb": [2.99], "Zr": [3.01, 3.02], "Ti": [3.06, 3.12]}, "guest_off_its_site_Å": 1.43, "largest_move_of_a_host_atom_Å": 0.38, "the_cell's_moment_μB": 0, "highest_filled_orbital": {"eV": -0.18, "percent_on_the_guest": 5}, "lowest_empty_orbital": {"eV": 2.12, "percent_on_the_guest": 46}}, "-1": {"is_settled": false, "nearest_atoms_Å": {"O": [2.06, 2.07, 2.65, 2.66], "Zr": [2.93, 2.95], "Ti": [3.01, 3.15], "Pb": [3.15]}, "guest_off_its_site_Å": 1.21, "largest_move_of_a_host_atom_Å": 0.59, "the_cell's_moment_μB": 0, "highest_filled_orbital": {"eV": 0.38, "percent_on_the_guest": 42}, "lowest_empty_orbital": {"eV": 2.99, "percent_on_the_guest": 2}}, "-3": {"is_settled": false, "nearest_atoms_Å": {"Zr": [3.06, 3.11], "O": [3.06, 3.07, 3.08, 3.08, 3.09, 3.09, 3.09, 3.1, 3.11, 3.11]}, "guest_off_its_site_Å": 0.32, "largest_move_of_a_host_atom_Å": 0.54, "the_cell's_moment_μB": 0, "highest_filled_orbital": {"eV": 1.54, "percent_on_the_guest": 50}, "lowest_empty_orbital": {"eV": 3.09, "percent_on_the_guest": 0}}}}, "HSE06": {"moments_and_shares": "Hirshfeld's and Voronoi's, in our DFT code", "nearest_atoms_of_the_replaced_atom_Å": {"O": [2.42, 2.43, 2.43, 2.92, 2.92, 2.92, 2.93, 2.93, 2.93]}, "by_charge": {"+3": {"is_settled": false, "nearest_atoms_Å": {"O": [1.98, 1.98, 1.99, 1.99], "Zr": [3.0, 3.01], "Ti": [3.05, 3.08], "Pb": [3.12]}, "guest_off_its_site_Å": 1.62, "largest_move_of_a_host_atom_Å": 0.62, "the_cell's_moment_μB": 0, "highest_filled_orbital": {"eV": -0.29, "percent_on_the_guest": 0}, "lowest_empty_orbital": {"eV": 1.64, "percent_on_the_guest": 6}}, "+1": {"is_settled": false, "nearest_atoms_Å": {"O": [1.99, 1.99, 2.01, 2.01], "Zr": [3.02, 3.02], "Pb": [3.02], "Ti": [3.06, 3.13]}, "guest_off_its_site_Å": 1.43, "largest_move_of_a_host_atom_Å": 0.4, "the_cell's_moment_μB": 0, "highest_filled_orbital": {"eV": -0.19, "percent_on_the_guest": 4}, "lowest_empty_orbital": {"eV": 3.27, "percent_on_the_guest": 39}}, "-1": {"is_settled": false, "nearest_atoms_Å": {"O": [2.62, 2.62, 2.65, 2.79, 2.83, 2.96, 2.96, 3.1, 3.13, 3.16]}, "guest_off_its_site_Å": 0.26, "largest_move_of_a_host_atom_Å": 0.34, "the_cell's_moment_μB": 0, "highest_filled_orbital": {"eV": -0.27, "percent_on_the_guest": 1}, "lowest_empty_orbital": {"eV": 3.42, "percent_on_the_guest": 44}}, "-3": {"is_settled": false, "nearest_atoms_Å": {"O": [3.05, 3.06, 3.06, 3.07, 3.07, 3.09, 3.09, 3.1, 3.11, 3.11], "Zr": [3.07, 3.12]}, "guest_off_its_site_Å": 0.38, "largest_move_of_a_host_atom_Å": 0.6, "the_cell's_moment_μB": 0, "highest_filled_orbital": {"eV": 1.88, "percent_on_the_guest": 48}, "lowest_empty_orbital": {"eV": 4.06, "percent_on_the_guest": 1}}}}, "DD-RSH-CAM": {"moments_and_shares": "Hirshfeld's and Voronoi's, in our DFT code", "nearest_atoms_of_the_replaced_atom_Å": {"O": [2.4, 2.41, 2.41, 2.93, 2.93, 2.93, 2.94, 2.94, 2.94]}, "by_charge": {"+3": {"is_settled": false, "nearest_atoms_Å": {"O": [1.97, 1.97, 1.98, 1.98], "Zr": [3.01, 3.02], "Ti": [3.03, 3.07], "Pb": [3.14]}, "guest_off_its_site_Å": 1.63, "largest_move_of_a_host_atom_Å": 0.64, "the_cell's_moment_μB": 0, "highest_filled_orbital": {"eV": -0.28, "percent_on_the_guest": 0}, "lowest_empty_orbital": {"eV": 2.16, "percent_on_the_guest": 6}}, "+1": {"is_settled": false, "nearest_atoms_Å": {"O": [1.98, 1.99, 1.99, 1.99], "Pb": [3.0], "Zr": [3.02, 3.02], "Ti": [3.03, 3.13]}, "guest_off_its_site_Å": 1.46, "largest_move_of_a_host_atom_Å": 0.4, "the_cell's_moment_μB": 0, "highest_filled_orbital": {"eV": -0.18, "percent_on_the_guest": 4}, "lowest_empty_orbital": {"eV": 3.9, "percent_on_the_guest": 38}}, "-1": {"is_settled": false, "nearest_atoms_Å": {"O": [2.63, 2.63, 2.64, 2.78, 2.84, 2.94, 2.95, 3.1, 3.12, 3.16], "Zr": [3.29]}, "guest_off_its_site_Å": 0.29, "largest_move_of_a_host_atom_Å": 0.36, "the_cell's_moment_μB": 0, "highest_filled_orbital": {"eV": -0.27, "percent_on_the_guest": 0}, "lowest_empty_orbital": {"eV": 3.97, "percent_on_the_guest": 45}}, "-3": {"is_settled": false, "nearest_atoms_Å": {"O": [3.04, 3.05, 3.05, 3.06, 3.07, 3.09, 3.09, 3.1, 3.11, 3.11], "Zr": [3.07, 3.11]}, "guest_off_its_site_Å": 0.41, "largest_move_of_a_host_atom_Å": 0.6, "the_cell's_moment_μB": 0, "highest_filled_orbital": {"eV": 2.08, "percent_on_the_guest": 48}, "lowest_empty_orbital": {"eV": 4.75, "percent_on_the_guest": 1}}}}}, "structure": {"host": {"relaxed_in": "r²SCAN", "relaxed_by": "our DFT code", "cell": {"a": 5.734, "c": 14.243}, "sites": [["Pb", "3a", 0, 0, 0], ["Pb", "3a", 0, 0, 0.4975], ["Zr", "3a", 0, 0, 0.7297], ["Ti", "3a", 0, 0, 0.2297], ["O", "9b", 0.1667, 0.8333, 0.2936], ["O", "9b", 0.1768, 0.8232, 0.7988]], "starting_structure": "a calculated one from the Materials Project"}, "defect_in_r²SCAN": {"supercell_vectors_Å": [[5.734, -6.621, -4.748], [-2.867, 8.276, -4.748], [5.734, 6.621, 4.748]], "the_16_nearest_atoms_from_the_guest_by_charge_Å": {"+3, not settled": [["O", -0.06, 1.6, 1.2], ["O", -1.35, -0.79, 1.25], ["O", 1.49, 0.73, -1.14], ["O", 0.14, -1.69, -1.09], ["Zr", 1.66, 2.48, 0.29], ["Zr", -1.37, -2.66, 0.28], ["Ti", 1.72, -1.01, -2.29], ["Pb", 2.04, -1.11, 1.97], ["Ti", -1.36, 0.79, 2.65], ["O", 0.41, -0.13, 3.3], ["O", 0.16, -0.2, -3.44], ["O", -2.76, -1.82, -1.13], ["O", 0.23, 3.35, -1.19], ["O", -2.81, 1.48, 1.61], ["O", 2.97, 1.48, 1.45], ["O", 0.18, -3.4, 1.37]], "+1, not settled": [["O", 0.09, 1.53, 1.29], ["O", -1.2, -0.87, 1.36], ["O", 1.53, 0.7, -1.12], ["O", 0.19, -1.71, -1.07], ["Pb", 2.07, -1.13, 1.84], ["Zr", -1.21, -2.74, 0.35], ["Zr", 1.82, 2.39, 0.34], ["Ti", 1.86, -1.06, -2.18], ["Ti", -1.19, 0.71, 2.79], ["O", -2.65, -1.9, -1.03], ["O", -2.66, 1.38, 1.64], ["O", 0.32, -0.32, -3.44], ["O", 0.37, 3.3, -1.06], ["O", 0.36, -0.08, 3.66], ["O", 3.09, -1.79, -1.0], ["O", 3.2, 1.41, 1.43]], "-1, not settled": [["O", 1.69, 0.6, -1.02], ["O", -1.11, -0.95, 1.46], ["O", 0.33, 1.79, 1.93], ["O", 0.52, -2.36, -1.12], ["Zr", 1.82, 2.24, 0.53], ["Zr", -0.94, -2.76, 0.42], ["Ti", 1.9, -1.21, -2.0], ["Pb", 2.15, -1.22, 1.95], ["Ti", -0.95, 0.69, 2.93], ["O", 0.42, -0.48, -3.24], ["O", -2.46, -1.99, -0.95], ["O", -2.5, 1.33, 1.79], ["O", 0.5, 3.2, -0.9], ["O", 3.28, 1.3, 1.54], ["O", 0.45, -0.24, 3.82], ["O", 3.27, -1.9, -0.92]], "-3, not settled": [["Zr", 2.45, 1.47, 1.1], ["O", 1.62, -2.6, -0.12], ["O", 1.31, 0.84, 2.64], ["O", -0.18, -1.64, 2.61], ["O", 1.38, 2.75, -0.2], ["O", -1.54, 2.66, -0.22], ["O", -3.09, -0.06, -0.13], ["O", 3.08, -0.03, -0.22], ["O", -1.63, -2.63, -0.24], ["O", -1.59, 0.76, 2.56], ["O", 1.59, -0.9, -2.52], ["Zr", -0.02, -2.92, 1.09], ["O", -1.65, -0.95, -2.52], ["O", -0.11, 1.92, -2.51], ["Zr", -0.02, 0.05, -3.27], ["Zr", -2.8, 1.64, 1.19]]}}}, "notes": {"on all the methods": ["Charges from +3 to −3 were calculated, in a supercell of 60 atoms whose images lie 10.0 Å apart. There, at one mean-value k-point, away from Γ, VASP relaxed 66 defect structures with PBEsol, and then, with r²SCAN, the best at each charge that the defect held. A relaxation stops, often at its first step in the second functional, once it is predicted to gain under 4 meV more in the first or 8 meV in the second (16 after its first step), and that gain is counted. One that runs out of steps may have up to 50 meV left. The size correction (after Kumagai and Oba) uses a static permittivity of 30 to 177 by axis. Each of two sites of Pb had its own search through the charges. The numbers here are for the site Pb1, on which the defect costs least in PBEsol at a charge of +1.", "The levels on the other site are only for information, and are from r²SCAN's energies, counted from HSE06's valence-band top. On Pb2 it costs 0.02 eV more in mid-gap, and has (+3/+1) unsettled at 0.49 eV; (+1/−1) at 1.66 eV; (−1/−3) at 2.57 eV. So a lower state on another site may have been missed.", "No charge more positive than +3 was calculated, though it may reach one, so a level may be missing, and the formation energy too high.", "Only the nearest neighbours are listed, so longer bonds may be left out.", "An element's sites are numbered in the order in which the structure lists them.", "Every value leaves out spin–orbit coupling, which in r²SCAN narrows the host's gap by 0.03 eV (1%). It is strong in the 5d shell of Au, so any level or spin that involves that shell is less sure.", "The host was relaxed with its symmetry kept. On a coarser k-mesh that both codes took, VASP's gap with the supercell's PAW files differs from our DFT code's in HSE06 by −0.056 eV (−1.4%), and in DD-RSH-CAM by +0.013 eV (+0.3%). The conduction-band bottom is set by our DFT code's gap, so depths below it from VASP's cells would change by as much against VASP's own.", "DD-RSH-CAM's share of exact exchange comes from the electronic permittivity in r²SCAN, and wasn't made self-consistent. Fitted to the screening in the random-phase approximation on r²SCAN's bands, its inverse range is 1.40 Å⁻¹.", "The search can miss a lower structure. In the quickest 59 settled defects of a random sample, twelve further random starting structures at each charge that they held lowered the least energy at some Fermi level by over 0.1 eV in 8, in r²SCAN's first supercell, and by up to 1.3 eV (26% of that gap). This record's search had no such random structures.", "To scale any error here, 0.1 eV is 2.6% of this crystal's gap in HSE06. The tests and other runs of ours that the methods' notes cite mostly used earlier builds of the programs."], "on r²SCAN": ["The band edges are HSE06's, by our DFT code, 3.9 eV apart, with the top placed by VASP. Aligned by the mean electrostatic potential, HSE06's valence-band top lies 0.43 eV below r²SCAN's, and its conduction-band bottom 0.46 eV above r²SCAN's, whose gap is 2.99 eV with the supercell's settings. Unless it is said below, a deep level stays put while those edges move, so its depth changes by that edge's shift.", "The defect's levels aren't settled, since at a charge of +3 a rearrangement reached the far half of the cell. Started from the same rearrangement, the perfect supercell gains nothing that matters in PBEsol, so the rearrangement is the defect's own, and reaches too far for this cell.", "The study goes on without counting those runs of the defect, so none of the numbers below is settled. As the Fermi level rises through the gap, the defect's charge goes from +3 to +1, then −1, then −3. (+3/+1) isn't settled: at a charge of +2, its electron might trap itself in so polar a crystal, and no distortion that would trap it was calculated. Whatever that state's energy, the charges +3 and +1 cross 0.39 eV above the valence-band top and 3.49 eV below the conduction-band bottom. The charge of +1 may not be stable at all, since the state at a charge of +2 may lie lower. (+1/−1) lies 1.65 eV above the valence-band top and 2.23 eV below the conduction-band bottom. It takes more than one electron at once (negative U), and there the charge 0 lies 0.25 eV higher. (−1/−3) lies 2.47 eV above the valence-band top and 1.41 eV below the conduction-band bottom. It takes more than one electron at once, but there the charge −2 lies 0.04 eV higher, so near that a negative U isn't shown.", "At a charge of +1, it has 4 O at 2.01 Å, where Pb had 9 O at 2.44 to 2.92 Å (of which 5 O are now 3.42 to 4.29 Å away), and lies 1.4 Å off the site. At a charge of +3, it has 4 O at 2.01 Å, where Pb had 9 O at 2.44 to 2.92 Å (of which 5 O are now 3.49 to 4.43 Å away), and lies 1.6 Å off the site. At a charge of −1, it has 3 O at 2.06 to 2.66 Å, where Pb had 9 O at 2.44 to 2.92 Å (of which 6 O are now 2.65 to 4.14 Å away), and lies 1.2 Å off the site. At a charge of −3, it has 4 Zr at 3.06 to 3.45 Å, 12 O at 3.06 to 3.16 Å and 4 Ti at 3.49 to 3.68 Å, where Pb had 10 O at 2.44 to 3.36 Å, 4 Ti at 3.27 to 3.62 Å and 1 Zr at 3.43 Å, and lies 0.3 Å off the site.", "Formation energy, not settled: 2.29 eV with the Fermi level in mid-gap (0.15 eV at the valence-band top and −2.46 eV at the conduction-band bottom), under the conditions of growth that favour the defect most, with chemical potentials, counted from the elements at 0 K, of 0.00 eV for Au and −1.39 eV for Pb, in equilibrium with elemental Au, O₂ gas at 1000 K and 1 bar and solid PbO from the Materials Project. Where the energy is below zero, the defect would form until it had moved the Fermi level. These energies put the crystal 31 meV per atom above its competing phases of other formulas, so it is taken as level with them, which narrows the chemical potentials' range or fixes them.", "At a charge of +1 the defect can capture an electron from the conduction-band bottom, which frees 1.98 eV. Its luminescence isn't settled, since its levels aren't, so these numbers are only for information. The atoms then move, by 6.4 amu^½ Å in mass-weighted distance, and give 1.28 eV to phonons, so the emission peaks at 0.70 eV. Of that relaxation, 0.30 eV is the correction for the cell's size, mostly for the ions' polarisation beyond it. The motion and its forces are only those within the cell. By the forces that set off that motion, the phonons' mean energy is 63 meV, and so the Huang–Rhys factor is 20. That makes the band 0.67 eV wide at half its height in the cold, and 0.73 eV at 300 K. The two states' parabolas cross 0.10 eV up, which is the classical barrier to capture without light. Any error in HSE06's gap passes into these energies. This capture is at the level (+1/0), 1.90 eV above the valence-band top and 1.98 eV below the conduction-band bottom. That isn't among the levels above, since the state at a charge of 0 misses being stable by 0.25 eV where it comes nearest. In that state, with one unpaired electron and 43% of the atoms' spin on one Au, it has 4 O at 2.14 to 2.20 Å, where Pb had 9 O at 2.44 to 2.92 Å (of which 5 O are now 3.29 to 4.19 Å away), and lies 1.3 Å off the site.", "At a charge of +3 and −3 at least one starting structure didn't settle, or moved atoms too far out for this cell, and is left out. Where Au has a partly filled d or f shell, its levels are less sure, since r²SCAN misplaces such a shell.", "These further numbers aren't settled. Another state at a charge of +3 isn't counted, since a rearrangement reached the far half of the cell. If it is counted, then by r²SCAN's own states, at +3, +1, 0, −1, −2 and −3, (+3/+1) lies 0.47 eV above the valence-band top. With a calculated band mass of 2.4 free-electron masses, a hydrogen-like model would bind the electron at a charge of +2 by roughly 0.03 eV.", "The chemical potentials rest on energies at 0 K in r²SCAN, by our DFT code, of the elements, the host and any competing phases, each relaxed within its symmetry and searched for lower magnetic states in small cells. Those phases were picked from lists of known and predicted crystals by earlier calculations and learned potentials' estimates, so one may have been missed. Unmeasured cells that seem to be only the host with a little of the guest weren't counted."], "on HSE06": ["The defect's levels aren't settled, since at a charge of +3 a rearrangement reached the far half of the cell. Started from the same rearrangement, the perfect supercell gains nothing that matters in PBEsol, so the rearrangement is the defect's own, and reaches too far for this cell. The study goes on without counting those runs of the defect, so none of the numbers below is settled.", "Our DFT code then relaxed the perfect cell and eight of the defect's structures in HSE06, on the same lattice. The perfect cell's atoms moved by up to 0.04 Å, which gained 0.07 eV, and the defect's structures were given the same moves beforehand. The valence-band top and the gap of 3.92 eV are HSE06's by our DFT code for the crystal's own cell, whose atoms were relaxed likewise, but on a k-mesh and with its symmetry kept. That widened the gap by 0.04 eV.", "At each structure's end our DFT code searched for a lower electronic state, with the net spin free. The atoms were held in that search, so it can miss a state that is lower only once they have moved. For the states that count it found none more than 0.03 eV lower.", "At a charge of −1 the defect was also relaxed from the structure and spin that it has in DD-RSH-CAM, which gave the state that counts, whose gain on relaxing is from there.", "As the Fermi level rises through the gap, the defect's charge goes from +3 to +1, then −1, then −3. (+3/+1) isn't settled: at a charge of +2, its electron might trap itself in so polar a crystal, and no distortion that would trap it was calculated. Whatever that state's energy, the charges +3 and +1 cross 0.37 eV above the valence-band top and 3.55 eV below the conduction-band bottom. The charge of +1 may not be stable at all, since the state at a charge of +2 may lie lower. (+1/−1) lies 1.69 eV above the valence-band top and 2.22 eV below the conduction-band bottom. It takes more than one electron at once (negative U), and there the charge 0 lies 0.29 eV higher. (−1/−3) lies 2.70 eV above the valence-band top and 1.22 eV below the conduction-band bottom. It takes more than one electron at once, but there the charge −2 lies 0.05 eV higher, so near that a negative U isn't shown.", "Counting from the valence-band top, the study from r²SCAN's energies, in HSE06's gap of 3.88 eV on r²SCAN's structure, has (+3/+1) unsettled at 0.39 eV; (+1/−1) at 1.65 eV; (−1/−3) at 2.47 eV.", "At a charge of +1, it has 4 O at 2.00 Å, where Pb had 3 O at 2.40 Å (of which 1 O is now 3.42 Å away), and lies 1.4 Å off the site. At a charge of +3, it has 4 O at 1.98 Å, where Pb had 3 O at 2.40 Å (of which 1 O is now 3.57 Å away), and lies 1.6 Å off the site. At a charge of −1, it has 10 O at 2.62 to 3.16 Å, where Pb had 8 O at 2.40 to 2.93 Å, and lies 0.3 Å off the site. At a charge of −3, it has 12 O at 3.05 to 3.15 Å, 4 Zr at 3.07 to 3.48 Å and 4 Ti at 3.47 to 3.70 Å, where Pb had 9 O at 2.40 to 2.93 Å, 4 Ti at 3.25 to 3.64 Å and 1 Zr at 3.42 Å, and lies 0.4 Å off the site.", "The defect's own relaxation in HSE06 gained 0.20 eV at +3, 0.09 eV at +1, 0.07 eV at 0, 0.02 eV at −1, 0.06 eV at −2 and 0.08 eV at −3.", "At a charge of 0 the defect can capture a hole from the valence-band top, which frees 1.98 eV. Its luminescence isn't settled, since its levels aren't, so these numbers are only for information. The atoms then move, by 4.0 amu^½ Å in mass-weighted distance, and give 1.36 eV to phonons, so the emission peaks at 0.62 eV. Of that relaxation, 0.32 eV is the correction for the cell's size, mostly for the ions' polarisation beyond it. The motion and its forces are only those within the cell. By the forces that set off that motion, the phonons' mean energy is 53 meV, and so the Huang–Rhys factor is 26. That makes the band 0.63 eV wide at half its height in the cold, and 0.72 eV at 300 K. The two states' parabolas cross 0.07 eV up, which is the classical barrier to capture without light. Any error in HSE06's gap passes into these energies. This capture is at the level (+1/0), 1.98 eV above the valence-band top and 1.94 eV below the conduction-band bottom. That isn't among the levels above, since the state at a charge of 0 misses being stable by 0.29 eV where it comes nearest. In that state, with one unpaired electron and 44% of the atoms' spin on one Au, it has 4 O at 2.12 to 2.19 Å, where Pb had 3 O at 2.40 Å (of which 1 O is now 3.36 Å away), and lies 1.3 Å off the site.", "At a charge of +3 and −3 at least one starting structure didn't settle, or moved atoms too far out for this cell, and is left out. Where Au has a partly filled d or f shell, its levels are less sure, since its starting structures and spins come from semilocal functionals, and a hybrid too can misplace such a shell.", "These further numbers aren't settled. Another state at a charge of +3 isn't counted, since a rearrangement reached the far half of the cell before the hybrid's own relaxation. If it is counted, then by HSE06's own states, at +3, +1, 0, −1, −2 and −3, the uncounted state at a charge of +3 misses being stable by 0.25 eV."], "on DD-RSH-CAM": ["The defect's levels aren't settled, since at a charge of +3 a rearrangement reached the far half of the cell. Started from the same rearrangement, the perfect supercell gains nothing that matters in PBEsol, so the rearrangement is the defect's own, and reaches too far for this cell. The study goes on without counting those runs of the defect, so none of the numbers below is settled.", "Our DFT code then relaxed the perfect cell and eight of the defect's structures in DD-RSH-CAM, on the same lattice. The perfect cell's atoms moved by up to 0.06 Å, which gained 0.17 eV, and the defect's structures were given the same moves beforehand. The valence-band top and the gap of 4.42 eV are DD-RSH-CAM's by our DFT code for the crystal's own cell, whose atoms were relaxed likewise, but on a k-mesh and with its symmetry kept. That widened the gap by 0.05 eV. DD-RSH-CAM's share of exact exchange falls from 100% at short range to 16% at long range, which is the inverse of the crystal's electronic permittivity, and is half way between at 0.3 Å. Where a band edge is made of d levels whose shell isn't full, DD-RSH-CAM's gap can be far too wide: by 1 to 3 eV in the monoxides from MnO to NiO (Liu et al., 2020, J. Phys.: Condens. Matter 32, 015502). In our tests it is 0.7 eV too wide in TiO₂, whose shell is empty, and in LiCoO₂, whose cobalt has no moment, it is 6.5 eV where HSE06 gives 4.2.", "At each structure's end our DFT code searched for a lower electronic state, with the net spin free. The atoms were held in that search, so it can miss a state that is lower only once they have moved. For the states that count it found none more than 0.03 eV lower.", "At a charge of −1 the defect was also relaxed from the structure and spin that it has in HSE06, which gave no clearly lower state that it holds tightly.", "As the Fermi level rises through the gap, the defect's charge goes from +3 to +1, then −1, then −3. (+3/+1) isn't settled: at a charge of +2, its electron might trap itself in so polar a crystal, and no distortion that would trap it was calculated. Whatever that state's energy, the charges +3 and +1 cross 0.64 eV above the valence-band top and 3.78 eV below the conduction-band bottom. The charge of +1 may not be stable at all, since the state at a charge of +2 may lie lower. (+1/−1) lies 1.81 eV above the valence-band top and 2.61 eV below the conduction-band bottom. It takes more than one electron at once (negative U), and there the charge 0 lies 0.28 eV higher. (−1/−3) lies 3.09 eV above the valence-band top and 1.33 eV below the conduction-band bottom. It takes more than one electron at once, but there the charge −2 lies 0.05 eV higher, so near that a negative U isn't shown.", "Counting from the valence-band top, the study from r²SCAN's energies, in HSE06's gap of 3.9 eV, has (+3/+1) unsettled at 0.39 eV; (+1/−1) at 1.65 eV; (−1/−3) at 2.47 eV. That puts (+1/−1) 2.23 eV and (−1/−3) 1.41 eV below HSE06's conduction-band bottom.", "At a charge of +1, it has 4 O at 1.99 Å, where Pb had 3 O at 2.38 Å (of which 1 O is now 3.43 Å away), and lies 1.5 Å off the site. At a charge of +3, it has 4 O at 1.98 Å, where Pb had 3 O at 2.38 Å (of which 1 O is now 3.55 Å away), and lies 1.6 Å off the site. At a charge of −1, it has 10 O at 2.63 to 3.16 Å, where Pb had 8 O at 2.37 to 2.94 Å, and lies 0.3 Å off the site. At a charge of −3, it has 12 O at 3.04 to 3.14 Å, 4 Zr at 3.07 to 3.49 Å and 4 Ti at 3.47 to 3.71 Å, where Pb had 9 O at 2.37 to 2.94 Å, 4 Ti at 3.23 to 3.65 Å and 1 Zr at 3.42 Å, and lies 0.4 Å off the site.", "The defect's own relaxation in DD-RSH-CAM gained 0.32 eV at +3, 0.19 eV at +1, 0.15 eV at 0, 0.54 eV at −1, 0.12 eV at −2 and 0.17 eV at −3.", "At a charge of +1 the defect can capture an electron from the conduction-band bottom, which frees 2.32 eV. Its luminescence isn't settled, since its levels aren't, so these numbers are only for information. The atoms then move, by 5.9 amu^½ Å in mass-weighted distance, and give 1.56 eV to phonons, so the emission peaks at 0.77 eV. Of that relaxation, 0.32 eV is the correction for the cell's size, mostly for the ions' polarisation beyond it. The motion and its forces are only those within the cell. By the forces that set off that motion, the phonons' mean energy is 70 meV, and so the Huang–Rhys factor is 22. That makes the band 0.78 eV wide at half its height in the cold, and 0.83 eV at 300 K. The two states' parabolas cross 0.09 eV up, which is the classical barrier to capture without light. Any error in DD-RSH-CAM's gap passes into these energies. This capture is at the level (+1/0), 2.09 eV above the valence-band top and 2.32 eV below the conduction-band bottom. That isn't among the levels above, since the state at a charge of 0 misses being stable by 0.28 eV where it comes nearest. In that state, with one unpaired electron and 41% of the atoms' spin on one Au, it has 4 O at 2.15 Å, where Pb had 3 O at 2.38 Å (of which 1 O is now 3.34 Å away), and lies 1.4 Å off the site.", "At a charge of +3 and −3 at least one starting structure didn't settle, or moved atoms too far out for this cell, and is left out. Where Au has a partly filled d or f shell, its levels are less sure, since its starting structures and spins come from semilocal functionals, and a hybrid too can misplace such a shell.", "These further numbers aren't settled. Another state at a charge of +3 isn't counted, since a rearrangement reached the far half of the cell before the hybrid's own relaxation. If it is counted, then by DD-RSH-CAM's own states, at +3, +1, 0, −1, −2 and −3, the uncounted state at a charge of +3 misses being stable by 0.70 eV."]}, "run_times": ["HSE06 single point, with a search for lower states, in our DFT code, 2 runs (60 atoms): 223 to 232 s each on 8 vCPUs (AMD EPYC, Intel Xeon).", "HSE06 relaxation, with a search for lower states, in our DFT code, 11 runs (60 atoms): 218 to 1,688 s each on 8 vCPUs (AMD EPYC, Intel Xeon).", "HSE06 band edges of the host in our DFT code (10 atoms): 26 s on 16 vCPUs (AMD EPYC).", "HSE06 relaxation of the host's own cell in our DFT code (10 atoms): 149 s on 8 vCPUs (Intel Xeon).", "HSE06 band edges of the host in our DFT code (10 atoms): 80 s on 8 vCPUs (Intel Xeon).", "DD-RSH-CAM single point, with a search for lower states, in our DFT code, 2 runs (60 atoms): 562 to 816 s each on 8 vCPUs (AMD EPYC, Intel Xeon).", "DD-RSH-CAM relaxation, with a search for lower states, in our DFT code, 11 runs (60 atoms): 348 to 2,832 s each on 8 vCPUs (AMD EPYC, Intel Xeon).", "DD-RSH-CAM band edges of the host in our DFT code (10 atoms): 46 s on 16 vCPUs (AMD EPYC).", "DD-RSH-CAM relaxation of the host's own cell in our DFT code (10 atoms): 126 s on 8 vCPUs (AMD EPYC).", "DD-RSH-CAM band edges of the host in our DFT code (10 atoms): 94 s on 8 vCPUs (AMD EPYC)."]}